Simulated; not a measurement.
{"formula": "Tl3VO4", "space_group": "Imm2", "property": "electric field gradients and quadrupole couplings", "method": {"name": "r²SCAN", "program": "dft", "known_error": "In our tests on 74 crystals, 83 quadrupole couplings of various elements lay typically 10% from the measured ones, and within 25% four times in five, though small ones can be far off."}, "notes": ["The gradients are for atoms at rest. Vzz is the tensor's principal value of largest size. A coupling is the size of eQVzz/h, for the isotope's tabulated quadrupole moment Q (Stone, IAEA, INDC(NDS)-0833, 2021). A site's number counts its element's sites in the structure's order.", "Spin–orbit coupling is left out, which can move the gradients at and beside Tl. In our tests it moved some heavy elements' by next to nothing, and Bi's in Bi₂Se₃ by over half.", "We haven't compared a gradient at Tl1 and Tl2 with measurement, so the known error doesn't cover it.", "The remaining notes are on the crystal's structure and ground state.", "A real form can lie above another if it is made at high pressure or temperature. DFT can also misrank two forms, as r²SCAN puts rutile above anatase, and hcp Co above bcc.", "In our tests on thirteen oxides of pentavalent V, the gap in r²SCAN was from 13% narrower than the measured one to 30% wider, and more often wider.", "With spin–orbit coupling a gap in r²SCAN is usually too narrow, so it needn't be nearer the real one than the gap without."], "structure": {"cell": {"a": 5.881, "b": 8.235, "c": 6.497}, "sites": [["Tl", "2a", 0, 0, 0], ["Tl", "4d", 0, 0.2351, 0.4724], ["V", "2b", 0, 0.5, 0.9577], ["O", "4c", 0.2545, 0, 0.311], ["O", "4d", 0, 0.3289, 0.1058]], "relaxed_in": "r²SCAN", "starting_structure": "a calculated one from the Materials Project"}, "values": {"sites": {"Tl1": {"Vzz_1e21_V_per_m2": -15.2, "asymmetry": 0.17}, "Tl2": {"Vzz_1e21_V_per_m2": -13.8, "asymmetry": 0.34}, "V": {"Vzz_1e21_V_per_m2": 1.4, "asymmetry": 0.11, "Vzz_axis": "along c", "isotope": "51V", "quadrupole_coupling_size_MHz": 1.76, "highest_NQR_line_MHz": 0.377}, "O1": {"Vzz_1e21_V_per_m2": 1.92, "asymmetry": 0.63, "isotope": "17O", "quadrupole_coupling_size_MHz": 1.19, "highest_NQR_line_MHz": 0.334}, "O2": {"Vzz_1e21_V_per_m2": 1.46, "asymmetry": 0.27, "isotope": "17O", "quadrupole_coupling_size_MHz": 0.902, "highest_NQR_line_MHz": 0.267}}}, "ground_state": {"method": "r²SCAN", "program": "dft", "energy_above_hull_meV_per_atom": 7, "magnetic_order": "none"}, "notes_on_the_results": {"notes": ["By Löwdin's projections, V's d orbitals hold 3.30 electrons, and dxy + dx²−y² − (dxz + dyz)/2 − dz² is +0.02, with z along the axis of Vzz. These counts move charge from anions to cations, so they compare only between sites with like neighbours, and to about 0.03 electron. A positive imbalance makes Vzz more positive, but uneven p orbitals, which aren't counted, often outweigh it.", "The remaining notes are on the crystal's structure and ground state.", "The crystal lies 7 meV per atom above another structure of this formula, one from our own calculations in space group P6_3."]}, "run_times": {"this_property": ["r²SCAN single point with electric field gradients (8 atoms, 288 k-points): 10 s on 4 vCPUs (AMD EPYC).", "r²SCAN single point (8 atoms, 288 k-points): 32 s on 4 vCPUs (Intel Xeon).", "Together these used 2.8 vCPU-minutes."]}}